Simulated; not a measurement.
{"formula": "LiSnF3", "space_group": "R3m", "property": "effective masses", "method": {"name": "r²SCAN without spin–orbit coupling or phonons, as the bare bands' conductivity masses, averaged over each edge's carriers at 300 K", "program": "The DFT code and BoltzTraP2 26.3.1", "known_error": "In our tests against HSE06 with spin–orbit coupling, r²SCAN's mean masses were 8% off for the electrons of 12 semiconductors and 13% off for the holes of nine, which were mostly too light."}, "notes": ["A carrier's mass is the harmonic mean over directions.", "The distance to the next band is the least at one k-point, among the states within 0.1 eV of the edge.", "Coordinates of k are in the reciprocal axes of the conventional cell.", "The remaining notes are on the crystal's structure and ground state.", "The gap of a halide in r²SCAN is typically 25 to 35% too narrow, by our tests."], "values": {"electron_mass_mₑ": 0.57, "electron_masses_by_direction_mₑ": {"in the ab plane": 0.56, "along c": 0.59}, "electron_density_of_states_mass_mₑ": 1.3, "effective_density_of_conduction_states_at_300_K_per_cm3": 3.6e+19, "conduction_bottom_at": "zone-boundary point k = (0.5, 0, 0.5)", "distance_to_the_next_conduction_band_eV": 2.69, "hole_mass_mₑ": 2.3, "hole_masses_by_direction_mₑ": {"in the ab plane": 2.2, "along c": 2.6}, "hole_density_of_states_mass_mₑ": 5.3, "effective_density_of_valence_states_at_300_K_per_cm3": 3.1e+20, "valence_top_at": "zone-boundary point k = (0, 0.5, 1)", "distance_to_the_next_valence_band_eV": 2.52}, "structure": {"cell": {"a": 5.704, "c": 7.127}, "sites": [["Li", "3a", 0, 0, 0], ["Sn", "3a", 0, 0, 0.4281], ["F", "9b", 0.1775, 0.8225, 0.8887]], "relaxed_in": "r²SCAN", "starting_structure": "a calculated one, made by putting other elements into a structure from the Materials Project or the Crystallography Open Database and relaxing it with the learned potential PET-OMat"}, "ground_state": {"method": "r²SCAN", "program": "dft", "energy_above_hull_meV_per_atom": 17, "magnetic_order": "none"}, "run_times": {"this_property": ["r²SCAN single point with band energies, 5 runs (5 atoms, 128 k-points): from 5 s (bands at 256 k-points) to 10 s (bands at 320 k-points) on 4 vCPUs (Intel Xeon), summing to 38 s.", "BoltzTraP2, band interpolation and Boltzmann transport (5 atoms, 2 bands, 608 irreducible k-points): 9 s on 4 vCPUs (Intel Xeon).", "Together these used 3.1 vCPU-minutes."]}}